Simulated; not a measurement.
{"formula": "Y6RuGa2", "space_group": "P-62m", "property": "plasma frequency and Fermi velocity", "method": {"name": "r²SCAN", "program": "The DFT code and BoltzTraP2 26.3.1", "known_error": "In our tests on 28 metals, its plasma frequencies missed the measured ones by 13% in the median and were mostly too high, most of all in the magnets Fe and FeSn, at 1.7 and 2.6 times the measured."}, "notes": ["BoltzTraP2 interpolated the bands from 96 irreducible k-points. The sums over the Fermi surface are at 300 K, without spin–orbit coupling. The plasma frequency is Drude's, unscreened. All electrons are taken to have one mean free path λ, which isn't calculated. Correlations that make electrons heavier are left out."], "values": {"plasma_frequency_eV": 2.02, "rms_fermi_velocity_1e5_m_per_s": 2.0, "resistivity_times_mean_free_path_1e-16_ohm_m2": 26.8, "lowest_plasma_frequency_eV": 1.99, "highest_plasma_frequency_eV": 2.09, "resistivity_times_mean_free_path_along_best_axis_1e-16_ohm_m2": 26.7, "resistivity_times_mean_free_path_along_worst_axis_1e-16_ohm_m2": 27.1}, "structure": {"cell": {"a": 7.819, "c": 4.365}, "sites": [["Y", "3f", 0.4127, 0, 0], ["Y", "3g", 0.7512, 0, 0.5], ["Ru", "1a", 0, 0, 0], ["Ga", "2d", "1/3", "2/3", 0.5]], "relaxed_in": "r²SCAN", "starting_structure": "a calculated one from the Alexandria database"}, "ground_state": {"method": "r²SCAN", "program": "dft", "energy_above_hull_meV_per_atom": 51, "magnetic_order": "none"}, "notes_on_the_results": {"notes": ["The plasma frequency is 1.99 eV in the ab plane and 2.09 along c, with a root mean square of 2.02. On their own k-mesh, these sums have 1.00 states per eV and atom at the Fermi level.", "The resistivity times λ is 26.7 × 10⁻¹⁶ Ω m² in the ab plane and 27.1 along c, with a harmonic mean of 26.8."]}, "run_times": {"this_property": ["r²SCAN single point with band energies (9 atoms, 225 k-points, bands at 42 k-points): 19 s on 4 vCPUs (AMD EPYC).", "r²SCAN single point with band energies, 2 runs (9 atoms, 225 k-points): 10 s (bands at 96 k-points) and 23 s (bands at 320 k-points) on 16 vCPUs (AMD EPYC).", "BoltzTraP2, band interpolation and Boltzmann transport, 2 runs (9 atoms, 8 bands): 3 s (42 irreducible k-points) and 3 s (96 irreducible k-points) on 4 vCPUs (AMD EPYC).", "Together these used 10 vCPU-minutes."]}}